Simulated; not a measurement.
{"formula": "YHfB4", "space_group": "P6/mmm", "property": "plasma frequency and Fermi velocity", "method": {"name": "r²SCAN", "program": "The DFT code and BoltzTraP2 26.3.1", "known_error": "In our tests on 28 metals, its plasma frequencies missed the measured ones by 13% in the median and were mostly too high, most of all in the magnets Fe and FeSn, at 1.7 and 2.6 times the measured."}, "notes": ["BoltzTraP2 interpolated the bands from 240 irreducible k-points. The sums over the Fermi surface are at 300 K, without spin–orbit coupling. The plasma frequency is Drude's, unscreened. All electrons are taken to have one mean free path λ, which isn't calculated. Correlations that make electrons heavier are left out."], "structure": {"cell": {"a": 3.2, "c": 7.385}, "sites": [["Y", "1a", 0, 0, 0], ["Hf", "1b", 0, 0, 0.5], ["B", "4h", "1/3", "2/3", 0.2684]], "relaxed_in": "r²SCAN", "starting_structure": "a calculated one from the Open Quantum Materials Database"}, "values": {"plasma_frequency_eV": 5.42, "rms_fermi_velocity_1e5_m_per_s": 7.63, "resistivity_times_mean_free_path_1e-16_ohm_m2": 13.0, "lowest_plasma_frequency_eV": 5.05, "highest_plasma_frequency_eV": 5.6, "resistivity_times_mean_free_path_along_best_axis_1e-16_ohm_m2": 12.2, "resistivity_times_mean_free_path_along_worst_axis_1e-16_ohm_m2": 15.0}, "ground_state": {"method": "r²SCAN", "program": "dft", "energy_above_hull_meV_per_atom": 0, "magnetic_order": "none"}, "notes_on_the_results": {"notes": ["The plasma frequency is 5.60 eV in the ab plane and 5.05 along c, with a root mean square of 5.42. On their own k-mesh, these sums have 0.21 states per eV and atom at the Fermi level.", "The resistivity times λ is 12.2 × 10⁻¹⁶ Ω m² in the ab plane and 15.0 along c, with a harmonic mean of 13.0."]}, "run_times": {"this_property": ["r²SCAN single point with band energies, 3 runs (6 atoms, 864 k-points): from 8 s (bands at 108 k-points) to 13 s (bands at 320 k-points) on 4 vCPUs (AMD EPYC), summing to 30 s.", "BoltzTraP2, band interpolation and Boltzmann transport, 2 runs (6 atoms, 4 bands): 9 s (108 irreducible k-points) and 10 s (240 irreducible k-points) on 4 vCPUs (Intel Xeon).", "Together these used 3.3 vCPU-minutes."]}}